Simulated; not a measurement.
{"formula": "CaMgSc4O8", "space_group": "R3m", "property": "band gap", "method": {"name": "HSE06, without phonons or spin–orbit coupling, but for the values that name the coupling", "program": "dft"}, "values": {"band_gap_eV": 5.65, "gap_type": "direct", "valence_top_at": "Γ", "conduction_bottom_at": "Γ", "least_direct_gap_eV": 5.65, "band_gap_with_spin_orbit_eV": 5.65}, "structure": {"cell": {"a": 6.263, "c": 15.545}, "sites": [["Ca", "3a", 0, 0, 0], ["Mg", "3a", 0, 0, 0.3803], ["Sc", "3a", 0, 0, 0.6207], ["Sc", "9b", 0.1692, 0.8308, 0.832], ["O", "3a", 0, 0, 0.2423], ["O", "3a", 0, 0, 0.7562], ["O", "9b", 0.1599, 0.8401, 0.0936], ["O", "9b", 0.1717, 0.8283, 0.5741]], "relaxed_in": "r²SCAN", "starting_structure": "a calculated one from the Alexandria database"}, "ground_state": {"method": "r²SCAN", "program": "dft", "energy_above_hull_meV_per_atom": 99, "band_gap_eV": 4.38, "magnetic_order": "none"}, "notes_on_the_results": {"notes": ["Spin–orbit coupling doesn't change the gap in r²SCAN on this structure, and so is taken not to change HSE06's."], "on_the_method": {"known_error": "In our tests on crystals other than halides to which it gave 4 to 6 eV, HSE06 missed 14 measured band gaps by 0.4 eV on average, nearly always too narrow, and 28 edges of absorption by as much, either way."}}, "run_times": {"this_property": ["HSE06 single point with band energies (14 atoms, 3×3×3 k-mesh, bands at 4 k-points): 20 s on 16 vCPUs (AMD EPYC).", "r²SCAN+SOC single point with band energies (14 atoms, 4×4×4 k-mesh, with a search for the band edges over many further k-points): 22 s on 16 vCPUs (AMD EPYC).", "Together these used 11 vCPU-minutes.", "Of these, the runs added for a study of the band edges with spin–orbit coupling (methods run: r²SCAN+SOC) used 5.9 vCPU-minutes.", "A calculation may also rest on runs that weren't added for it."]}}